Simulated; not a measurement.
{"material": "amorphous Hf₀.₈Nb₀.₂O₂.₁ on 4H-SiC", "family": "amorphous insulators on GaN and silicon carbide", "design": {"channel": "4H-SiC", "host": "Hf", "guest": "Nb", "share": 0.2, "nitrogen": 0}, "what": "band alignment of amorphous Hf₀.₈Nb₀.₂O₂.₁ on 4H-SiC(0001)", "method": "The line-up is the mean of 10 stacks in r²SCAN, and the insulator's edges are the median of 6 vibrating cells in dielectric-dependent PBE0. All were quenched with the learned potential PET-MAD. The channel's edges are HSE06's, with spin–orbit coupling. The code is our DFT code, but for the channel's lattice and spin–orbit shift and the permittivity, which are VASP's. The interfaces are abrupt, with no interlayer. A stack has a gap if r²SCAN gives it over 0.3 eV at its one k-point. The others are averaged in, and the barriers are unsound if they are the majority. The optical permittivity is from r²SCAN in VASP.", "check_against_measurements": {"summary": "Barriers for holes were compared with 18 photoemission values from three groups, mostly of simple oxides on GaN. A change of insulator within one group's values was 0.63 eV off, against 1.03 eV for predicting no change, but among the metal oxides alone it was hardly better than predicting no change. Barriers for electrons failed the same check (1.6 eV off, no better than no change), and oxynitrides, the interface's own dipole and the other properties are unchecked.", "properties": {"barrier for holes": {"bar": "missed, with an error in a change of 0.63 eV, where 0.5 was allowed and predicting no change gives 1.03", "least_change_taken_as_resolved": "0.65 eV"}}, "failed": {"barrier for electrons": "an error in a change of 1.63 eV, against a bar of 0.50 and 1.60 for predicting no change"}}, "known_limit": "Against 12 measured cases on GaN and SiC, ten of this method's conduction edges were within about 0.8 eV, as often high as low. MgO's was about 3 eV too low, and that of an oxide of Al and Ti 1.5 eV too high. So a change in the barrier for electrons between insulators was no better than predicting none.", "caveats": ["By our own rule, a cell is partly crystallised if its cations' strongest Bragg peak is over half a perfect crystal's. Glassy ones have 0.15 to 0.4 of it, and some lie between.", "The hybrid's gaps of these glasses can miss those of real films by about 2 eV either way. Silica's is 9.9 eV against a measured 8.9 (Afanas'ev and Stesmans, 2000), and MgO's barriers on GaN are 2.3 eV for holes and 0.1 for electrons, against a measured 1.2 and 2.8 (Supardan and colleagues, 2019)."], "against_photoemission": "This very pair wasn't compared. In the check's HfO₂ on 4H-SiC, the insulator's conduction edge over the channel's valence edge is 0.23 eV above one group's measured value, and the barrier for holes is 0.57 eV above one group's measured value. This design may miss by another amount.", "percent_of_stacks_with_a_gap": 100.0, "channel_gap_ev": 3.137, "values": {"electron_barrier_ev": 0.142, "hole_barrier_ev": 2.27, "insulator_gap_ev": 5.549, "density_g_cm3": 7.514, "optical_permittivity": 4.025}, "standard_errors_of_sampling": {"electron_barrier_ev": 0.121, "hole_barrier_ev": 0.092, "insulator_gap_ev": 0.126, "density_g_cm3": 0.112, "optical_permittivity": 0.075}, "partly_crystallised_but_counted_with_the_rest": {"stacks": "1 of 10", "cells_of_the_glass": "0 of 6"}, "definitions": "The barrier for holes is the channel's valence edge less the insulator's, and that for electrons is the insulator's conduction edge less the channel's. By our own rule, the glass's valence edge passes over one filled level for every 20 anions, which in oxides usually puts it 0.2 to 0.7 eV under the highest, and with nitrogen can put it further. Its conduction edge passes over up to as many empty levels that are spread over fewer than ten atoms.", "run_times": ["r²SCAN and HSE06 on the channel's crystal in our DFT code (8 atoms): 8 s on 16 vCPUs (Intel Xeon).", "melt, quench and vibrations of the glass with PET-MAD, 6 runs (93 atoms): 2,270 to 2,633 s each on 4 vCPUs (AMD EPYC).", "r²SCAN relaxation of the glass in our DFT code, 6 runs (93 atoms): 191 to 855 s each on 16 vCPUs (AMD EPYC, Intel Xeon).", "levels of the glass in our DFT code, once with HSE06 and twice with dielectric-dependent PBE0, 6 runs (93 atoms): 351 to 581 s each on 16 vCPUs (AMD EPYC).", "melt and quench of the insulator on the channel with PET-MAD, 10 runs (273 atoms): 1,448 to 2,198 s each on 16 vCPUs (AMD EPYC).", "r²SCAN relaxation of the stack in our DFT code, 10 runs (369 atoms): 221 to 509 s each on 16 vCPUs (AMD EPYC, Intel Xeon)."]}